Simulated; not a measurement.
{"series": "recombinative desorption, as the cover of the other sites changes (reaction: CH₃* + H* → CH₄(g); crystal: Si; face: (001)-2×1; at neighbouring atoms of two dimers in one row (Ge–CH₃ and Ge–H))", "what_changes": "the cover of the other sites", "about": "These values are gathered from the members' own records, and the series may have further members that aren't given here. A pair of members is compared in the methods that have both. The methods disagree on it if two put it in opposite orders, each by more than any stated margin, and it's otherwise too close to tell if one is within that margin. Signs are counted likewise. A percentage is null where the mean size is within the margin. Agreement between methods doesn't show that they're right.", "quantities": [{"quantity": "the barrier from the lowest earlier minimum on the surface to the saddle, in eV", "methods_and_checks": [{"for": ["H"], "about": "Plane-wave PAW DFT on slabs in the DFT code, with no zero-point terms. A learned potential proposed the structures, r²SCAN+rVV10 converged them, and any other method is a single point on those. This sort of step missed our check against measurements. Against 6 measured barriers to the desorption of H₂ from Si, Ge and diamond, and of HCl and HBr from Ge, with zero-point terms added and the lowest of our mechanisms for each, r²SCAN+rVV10 was off by 0.33 eV on average (15% of their mean size), and too high in 4. On the same structures the error was 0.34 eV (15%) in HSE06-D3(BJ), 0.43 eV (19%) in rev-vdW-DF2, 0.49 eV (21%) in RPBE. Of 8 differences over 0.3 eV between those cases, r²SCAN+rVV10 had the right sign in 8, and was off by 0.63 eV (39%) on average. Most of the references rest on desorption peaks with an assumed prefactor, and are uncertain by about 15%. The largest misses, on diamond, are each for one mechanism. RPBE has no dispersion term, so can put a state that dispersion binds, as it does a large adsorbed molecule, far too high. The methods' agreement is therefore also counted without it. A value “on a cluster” is a hybrid's on the slab, corrected to the named method on a cluster that is cut from it, and so isn't independent of that hybrid's."}, {"for": ["none"], "about": "Plane-wave PAW DFT on slabs in the DFT code, with no zero-point terms. A learned potential proposed the structures, r²SCAN+rVV10 converged them, and any other method is a single point on those. This sort of step missed our check against measurements. Against 6 measured barriers to the desorption of H₂ from Si, Ge and diamond, and of HCl and HBr from Ge, with zero-point terms added and the lowest of our mechanisms for each, r²SCAN+rVV10 was off by 0.33 eV on average (15% of their mean size), and too high in 4. On the same structures the error was 0.34 eV (15%) in HSE06-D3(BJ), 0.43 eV (19%) in rev-vdW-DF2, 0.49 eV (21%) in RPBE. Of 8 differences over 0.3 eV between those cases, r²SCAN+rVV10 had the right sign in 8, and was off by 0.63 eV (39%) on average. Most of the references rest on desorption peaks with an assumed prefactor, and are uncertain by about 15%. The largest misses, on diamond, are each for one mechanism. RPBE has no dispersion term, so can put a state that dispersion binds, as it does a large adsorbed molecule, far too high. The methods' agreement is therefore also counted without it."}], "members": [{"member": "H", "note": "Its own record lists a doubt.", "r²SCAN+rVV10": 2.52, "CCSD(T) on a cluster": 2.87, "HSE06-D3(BJ)": 2.6, "rev-vdW-DF2": 2.28, "RPBE": 2.33, "ωB97M-V on a cluster": 2.89}, {"member": "none", "r²SCAN+rVV10": 2.36, "HSE06-D3(BJ)": 2.39, "rev-vdW-DF2": 1.93, "RPBE": 2.01}], "agreement": {"margin": 0.03, "all methods but CCSD(T) on a cluster and RPBE and ωB97M-V on a cluster": {"on_each_member's_sign": {"agree": 2, "disagree": 0}, "on_each_pair's_order": {"agree": 1, "disagree": 0}}, "all methods": {"on_each_member's_sign": {"agree": 2, "disagree": 0}, "on_each_pair's_order": {"agree": 1, "disagree": 0}}, "HSE06-D3(BJ) against r²SCAN+rVV10": {"on_each_member's_sign": {"agree": 2, "disagree": 0}, "on_each_pair's_order": {"agree": 1, "disagree": 0}, "mean_difference": 0.055, "mean_absolute_difference_as_percent_of_the_mean_size": 2.3, "mean_absolute_difference_in_changes_between_members_as_percent_of_their_mean_size": 31.2}, "rev-vdW-DF2 against r²SCAN+rVV10": {"on_each_member's_sign": {"agree": 2, "disagree": 0}, "on_each_pair's_order": {"agree": 1, "disagree": 0}, "mean_difference": -0.335, "mean_absolute_difference_as_percent_of_the_mean_size": 13.7, "mean_absolute_difference_in_changes_between_members_as_percent_of_their_mean_size": 118.7}, "RPBE against r²SCAN+rVV10": {"on_each_member's_sign": {"agree": 2, "disagree": 0}, "on_each_pair's_order": {"agree": 1, "disagree": 0}, "mean_difference": -0.27, "mean_absolute_difference_as_percent_of_the_mean_size": 11.1, "mean_absolute_difference_in_changes_between_members_as_percent_of_their_mean_size": 100.0}}}, {"quantity": "the largest rise on the whole way from the reactants to the products, any desorption included, in eV", "methods_and_checks": [{"for": ["H"], "about": "Plane-wave PAW DFT on slabs in the DFT code, with no zero-point terms. A learned potential proposed the structures, r²SCAN+rVV10 converged them, and any other method is a single point on those. This sort of step missed our check against measurements. Against 6 measured barriers to the desorption of H₂ from Si, Ge and diamond, and of HCl and HBr from Ge, with zero-point terms added and the lowest of our mechanisms for each, r²SCAN+rVV10 was off by 0.33 eV on average (15% of their mean size), and too high in 4. On the same structures the error was 0.34 eV (15%) in HSE06-D3(BJ), 0.43 eV (19%) in rev-vdW-DF2, 0.49 eV (21%) in RPBE. Of 8 differences over 0.3 eV between those cases, r²SCAN+rVV10 had the right sign in 8, and was off by 0.63 eV (39%) on average. Most of the references rest on desorption peaks with an assumed prefactor, and are uncertain by about 15%. The largest misses, on diamond, are each for one mechanism. RPBE has no dispersion term, so can put a state that dispersion binds, as it does a large adsorbed molecule, far too high. The methods' agreement is therefore also counted without it. A value “on a cluster” is a hybrid's on the slab, corrected to the named method on a cluster that is cut from it, and so isn't independent of that hybrid's."}, {"for": ["none"], "about": "Plane-wave PAW DFT on slabs in the DFT code, with no zero-point terms. A learned potential proposed the structures, r²SCAN+rVV10 converged them, and any other method is a single point on those. This sort of step missed our check against measurements. Against 6 measured barriers to the desorption of H₂ from Si, Ge and diamond, and of HCl and HBr from Ge, with zero-point terms added and the lowest of our mechanisms for each, r²SCAN+rVV10 was off by 0.33 eV on average (15% of their mean size), and too high in 4. On the same structures the error was 0.34 eV (15%) in HSE06-D3(BJ), 0.43 eV (19%) in rev-vdW-DF2, 0.49 eV (21%) in RPBE. Of 8 differences over 0.3 eV between those cases, r²SCAN+rVV10 had the right sign in 8, and was off by 0.63 eV (39%) on average. Most of the references rest on desorption peaks with an assumed prefactor, and are uncertain by about 15%. The largest misses, on diamond, are each for one mechanism. RPBE has no dispersion term, so can put a state that dispersion binds, as it does a large adsorbed molecule, far too high. The methods' agreement is therefore also counted without it."}], "members": [{"member": "H", "note": "Its own record lists a doubt.", "r²SCAN+rVV10": 2.52, "CCSD(T) on a cluster": 2.87, "HSE06-D3(BJ)": 2.6, "rev-vdW-DF2": 2.28, "RPBE": 2.33, "ωB97M-V on a cluster": 2.89}, {"member": "none", "r²SCAN+rVV10": 2.36, "HSE06-D3(BJ)": 2.39, "rev-vdW-DF2": 1.93, "RPBE": 2.01}], "agreement": {"margin": 0.03, "all methods but CCSD(T) on a cluster and RPBE and ωB97M-V on a cluster": {"on_each_member's_sign": {"agree": 2, "disagree": 0}, "on_each_pair's_order": {"agree": 1, "disagree": 0}}, "all methods": {"on_each_member's_sign": {"agree": 2, "disagree": 0}, "on_each_pair's_order": {"agree": 1, "disagree": 0}}, "HSE06-D3(BJ) against r²SCAN+rVV10": {"on_each_member's_sign": {"agree": 2, "disagree": 0}, "on_each_pair's_order": {"agree": 1, "disagree": 0}, "mean_difference": 0.055, "mean_absolute_difference_as_percent_of_the_mean_size": 2.3, "mean_absolute_difference_in_changes_between_members_as_percent_of_their_mean_size": 31.2}, "rev-vdW-DF2 against r²SCAN+rVV10": {"on_each_member's_sign": {"agree": 2, "disagree": 0}, "on_each_pair's_order": {"agree": 1, "disagree": 0}, "mean_difference": -0.335, "mean_absolute_difference_as_percent_of_the_mean_size": 13.7, "mean_absolute_difference_in_changes_between_members_as_percent_of_their_mean_size": 118.7}, "RPBE against r²SCAN+rVV10": {"on_each_member's_sign": {"agree": 2, "disagree": 0}, "on_each_pair's_order": {"agree": 1, "disagree": 0}, "mean_difference": -0.27, "mean_absolute_difference_as_percent_of_the_mean_size": 11.1, "mean_absolute_difference_in_changes_between_members_as_percent_of_their_mean_size": 100.0}}}, {"quantity": "the reaction energy, in eV", "methods_and_checks": [{"for": ["H"], "about": "Plane-wave PAW DFT on slabs in the DFT code, with no zero-point terms. A learned potential proposed the structures, r²SCAN+rVV10 converged them, and any other method is a single point on those. This sort of step missed our check against measurements. Against 6 measured barriers to the desorption of H₂ from Si, Ge and diamond, and of HCl and HBr from Ge, with zero-point terms added and the lowest of our mechanisms for each, r²SCAN+rVV10 was off by 0.33 eV on average (15% of their mean size), and too high in 4. On the same structures the error was 0.34 eV (15%) in HSE06-D3(BJ), 0.43 eV (19%) in rev-vdW-DF2, 0.49 eV (21%) in RPBE. Of 8 differences over 0.3 eV between those cases, r²SCAN+rVV10 had the right sign in 8, and was off by 0.63 eV (39%) on average. Most of the references rest on desorption peaks with an assumed prefactor, and are uncertain by about 15%. The largest misses, on diamond, are each for one mechanism. RPBE has no dispersion term, so can put a state that dispersion binds, as it does a large adsorbed molecule, far too high. The methods' agreement is therefore also counted without it. A value “on a cluster” is a hybrid's on the slab, corrected to the named method on a cluster that is cut from it, and so isn't independent of that hybrid's."}, {"for": ["none"], "about": "Plane-wave PAW DFT on slabs in the DFT code, with no zero-point terms. A learned potential proposed the structures, r²SCAN+rVV10 converged them, and any other method is a single point on those. This sort of step missed our check against measurements. Against 6 measured barriers to the desorption of H₂ from Si, Ge and diamond, and of HCl and HBr from Ge, with zero-point terms added and the lowest of our mechanisms for each, r²SCAN+rVV10 was off by 0.33 eV on average (15% of their mean size), and too high in 4. On the same structures the error was 0.34 eV (15%) in HSE06-D3(BJ), 0.43 eV (19%) in rev-vdW-DF2, 0.49 eV (21%) in RPBE. Of 8 differences over 0.3 eV between those cases, r²SCAN+rVV10 had the right sign in 8, and was off by 0.63 eV (39%) on average. Most of the references rest on desorption peaks with an assumed prefactor, and are uncertain by about 15%. The largest misses, on diamond, are each for one mechanism. RPBE has no dispersion term, so can put a state that dispersion binds, as it does a large adsorbed molecule, far too high. The methods' agreement is therefore also counted without it."}], "members": [{"member": "H", "note": "Its own record lists a doubt.", "r²SCAN+rVV10": 1.31, "HSE06-D3(BJ)": 1.37, "rev-vdW-DF2": 1.19, "RPBE": 0.87}, {"member": "none", "r²SCAN+rVV10": 0.88, "HSE06-D3(BJ)": 0.81, "rev-vdW-DF2": 0.38, "RPBE": 0.04}], "agreement": {"margin": 0.03, "all methods but RPBE": {"on_each_member's_sign": {"agree": 2, "disagree": 0}, "on_each_pair's_order": {"agree": 1, "disagree": 0}}, "all methods": {"on_each_member's_sign": {"agree": 2, "disagree": 0}, "on_each_pair's_order": {"agree": 1, "disagree": 0}}, "HSE06-D3(BJ) against r²SCAN+rVV10": {"on_each_member's_sign": {"agree": 2, "disagree": 0}, "on_each_pair's_order": {"agree": 1, "disagree": 0}, "mean_difference": -0.005, "mean_absolute_difference_as_percent_of_the_mean_size": 5.9, "mean_absolute_difference_in_changes_between_members_as_percent_of_their_mean_size": 30.2}, "rev-vdW-DF2 against r²SCAN+rVV10": {"on_each_member's_sign": {"agree": 2, "disagree": 0}, "on_each_pair's_order": {"agree": 1, "disagree": 0}, "mean_difference": -0.31, "mean_absolute_difference_as_percent_of_the_mean_size": 28.3, "mean_absolute_difference_in_changes_between_members_as_percent_of_their_mean_size": 88.4}, "RPBE against r²SCAN+rVV10": {"on_each_member's_sign": {"agree": 2, "disagree": 0}, "on_each_pair's_order": {"agree": 1, "disagree": 0}, "mean_difference": -0.64, "mean_absolute_difference_as_percent_of_the_mean_size": 58.4, "mean_absolute_difference_in_changes_between_members_as_percent_of_their_mean_size": 93.0}}}]}